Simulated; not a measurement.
{"formula": "BaAgRhF6", "space_group": "P312", "property": "second-order optical susceptibility", "method": {"name": "r²SCAN perturbation theory to third order, for the electrons at low frequency with the ions held", "program": "The DFT code, with our own scripts for the figures over directions", "known_error": "In our tests on 17 crystals with gaps over 1.5 eV in r²SCAN, a main entry was typically 15% from the one measured with infrared light and at worst 3 times it, in NaNO₂, and small entries were far rougher."}, "notes": ["The response has local fields but no excitons, and keeps r²SCAN's own gap, which is about 2.6 eV on its k-mesh, though a mesh can miss the band edges.", "d is half of χ⁽²⁾, in Voigt's notation with x along a and z along c. Symmetry, and Kleinman's at low frequency, gives the entries that aren't listed, and all change sign in the inverted crystal.", "A powder's d is Kurtz and Perry's root mean square over orientations, which ignores phase matching. The largest d is a size, without its sign.", "Miller's ratio is the powder's d over the cube of the mean linear susceptibility.", "A direction in square brackets is a lattice vector's.", "The remaining notes are on the crystal's structure and ground state.", "r²SCAN puts Cu's and Ag's filled d levels too high, so such a compound's gap is typically 1 to 2 eV too narrow, and can close."], "caution": "Some of these results are doubtful; see the notes after them.", "structure": {"cell": {"a": 5.883, "c": 5.257}, "sites": [["Ag", "1a", 0, 0, 0], ["Ba", "1d", "1/3", "2/3", 0.5], ["Rh", "1e", "2/3", "1/3", 0], ["F", "6l", 0.389, 0.0548, 0.7859]], "relaxed_in": "r²SCAN", "starting_structure": "a calculated one from the Alexandria database"}, "values": {"powder_d_pm_per_V": 1.04, "largest_d_with_pump_and_harmonic_polarised_alike_pm_per_V": 1.5, "light_polarised_for_that_d": "along [1 −1 0]", "d_pm_per_V": {"d22": 1.5}, "refractive_indices_for_light_polarised": {"across c": 1.617, "along c": 1.545}, "miller_ratio_pm_per_V": 0.285}, "ground_state": {"method": "r²SCAN", "program": "dft", "energy_above_hull_meV_per_atom": 59, "magnetic_order": "none"}, "notes_on_the_results": {"notes": ["A vibration at Γ is imaginary, at 44i cm⁻¹, so in r²SCAN the crystal would distort, unless zero-point motion or heat holds it. The values are for the structure as it stands."]}, "run_times": {"this_property": ["r²SCAN DFPT Raman tensors and χ⁽²⁾ with their ground state (9 atoms, 80 k-points, further k-points of its own for the field's response): 14 s on 16 vCPUs (AMD EPYC)."]}}